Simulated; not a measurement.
{"material": "Nb₃Sb on SiGe(001)", "family": "metallic compounds on silicon and germanium", "design": {"semiconductor": "SiGe", "face": "(001)", "contact": "Nb3Sb"}, "name": "Nb₃Sb on SiGe(001)", "semiconductor": "SiGe", "semiconductor_face": "(001)", "contact": "Nb3Sb", "contact_structure": "relaxed from COD 1538942", "contact_space_group": "Pm-3n", "spin": "none, so any magnetic order is left out", "terminating_element": null, "segregated_element": null, "method": "Periodic cells of alternating semiconductor and contact, each with two interfaces and its own orientation of the contact, which takes the strain. The learned potential PET-MAD chose each cell's endings and arrangement. Our DFT code then relaxed all but the semiconductor's middle in r²SCAN (PAW, 480 eV). A barrier joins r²SCAN's Fermi level to the bulk's HSE06 band edges through the electrostatic potential in that middle, with spin–orbit coupling in the valence edge. It and the interface energy are means of the cell's two interfaces. The interface energy is against the bulk semiconductor and the strained contact, whose strain energy is the learned potential's, at the chemical potentials given, which are in the middle of any range that is left free, and against the pure element for any added atoms. That with no reservoir has each cell at the potentials that favour it least, of those that the two crystals allow. A relaxation has settled once its forces are under 0.12 eV/Å and the next step promises under 0.03 eV, or once they are under 0.35 eV/Å and two steps have gained under 0.03 eV.", "check_against_measurements": {"summary": "This method failed its comparison with measurements on such contacts. Against published barriers of 12 compound contacts on Si and Ge, half of them sputtered nitrides and most with one reading, it was 0.30 eV off (root mean square). The difference between two contacts was 0.36 eV off, which is worse than the 0.26 eV of predicting none, and had the right sign in only 7 of 18 pairs that differ by 0.2 eV or more. Three of the nitrides, including the worst miss, had an amorphous layer at the interface, which the calculation lacks, but it fails without them too. SiGe and interface energies are unchecked. So these values are this method's, and aren't known to be a real contact's.", "properties": {}}, "notes": ["every interface is clean and at 0 K; the search lets the outer 3 to 4 Å of each crystal mix, which for a reactive metal can take up most or all of the contact, as that may be only 11 Å thick", "the search is short and can miss the lowest arrangement, and the barriers have no image lowering or band bending", "the k-mesh is shifted to leave out the zone's centre, so states at a band's very edge aren't sampled; a negative barrier means that the Fermi level lies in the band, and its size is rough", "VASP supplied the band edges' small steps from the k-mesh to the true extrema, and the spin–orbit shift", "SiGe is an ordered crystal, which stands for the alloy with equal parts"], "caution": "Some of these results are doubtful; see the notes after them.", "electron_barrier_eV": 0.57, "hole_barrier_eV": 0.46, "hse06_band_gap_eV": 1.03, "interface_energy_J_per_m2": 0.86, "interface_energy_with_no_reservoir_J_per_m2": 0.97, "values_are": "means over the cells", "cells_without_a_result": 0, "barrier_standard_error_eV": 0.13, "barrier_standard_error_is": "from the difference between a cell's two interfaces", "chemical_potentials_against_the_elements_eV": {"Si": 0.01, "Ge": 0.01, "Nb": -0.24, "Sb": -0.74}, "cells": [{"contact_face": "(100)", "contact_strains_percent": [5.0, 5.0], "area_angstrom2": 61.5, "formula": "Ge34Nb35Sb12Si34", "electron_barrier_eV": 0.69, "hole_barrier_eV": 0.34, "interface_energy_J_per_m2": 0.82, "rough_electron_barriers_at_the_semiconductors_upper_and_lower_faces_from_the_field_in_its_middle_eV": [0.43, 0.96], "depth_of_the_deepest_atom_whose_bonding_differs_from_the_bulks_angstrom": 4.2, "k_mesh": [4, 4, 1], "largest_force_eV_per_angstrom": 0.109, "relaxation_settled": true, "thickest_mixed_layer_angstrom": 0.8, "contact_atoms": 47, "contact_atoms_over_3.6_angstrom_from_the_semiconductors": 30, "structure_from_the_learned_potential": {"lattice_angstrom": [[7.841, 0.0, 0.0], [0.0, 7.841, 0.0], [-0.038, 0.478, 38.114]], "species": ["Nb", "Nb", "Nb", "Nb", "Sb", "Sb", "Nb", "Nb", "Nb", "Nb", "Sb", "Sb", "Nb", "Nb", "Si", "Si", "Ge", "Ge", "Ge", "Ge", "Si", "Si", "Si", "Si", "Ge", "Ge", "Ge", "Ge", "Si", "Si", "Si", "Si", "Ge", "Ge", "Ge", "Ge", "Si", "Si", "Si", "Si", "Ge", "Ge", "Ge", "Ge", "Si", "Si", "Si", "Si", "Ge", "Ge", "Ge", "Ge", "Si", "Si", "Si", "Si", "Ge", "Ge", "Ge", "Ge", "Si", "Si", "Si", "Si", "Ge", "Ge", "Ge", "Ge", "Si", "Si", "Si", "Si", "Ge", "Ge", "Ge", "Ge", "Nb", "Si", "Si", "Ge", "Ge", "Si", "Si", "Nb", "Nb", "Nb", "Sb", "Nb", "Sb", "Nb", "Nb", "Sb", "Sb", "Nb", "Nb", "Nb", "Nb", "Nb", "Nb", "Sb", "Sb", "Nb", "Nb", "Nb", "Nb", "Nb", "Nb", "Nb", "Nb", "Sb", "Sb", "Nb", "Nb", "Nb", "Nb"], "cartesian_positions_angstrom": [[2.651, 3.547, -15.19], [6.572, 7.468, -15.191], [4.564, 1.61, -15.173], [0.643, 5.531, -15.173], [5.562, 4.523, -15.157], [1.641, 0.603, -15.156], [3.668, 6.581, -13.591], [7.588, 2.661, -13.593], [2.702, 1.744, -12.745], [6.623, 5.664, -12.746], [1.731, 4.593, -12.698], [5.652, 0.673, -12.698], [4.615, 3.66, -12.527], [0.694, 7.58, -12.527], [2.939, 7.572, -11.184], [6.86, 3.651, -11.185], [0.247, 1.611, -10.609], [4.168, 5.532, -10.609], [3.881, 2.001, -10.328], [7.801, 5.922, -10.328], [5.975, 1.97, -9.172], [2.054, 5.892, -9.172], [5.866, 5.962, -8.942], [1.945, 2.042, -8.942], [1.97, 7.831, -7.673], [5.89, 3.91, -7.672], [5.873, 0.086, -7.611], [1.953, 4.007, -7.612], [3.932, 3.915, -6.254], [3.906, 0.01, -6.243], [-0.014, 3.93, -6.243], [0.012, -0.006, -6.254], [3.921, 5.881, -4.852], [3.921, 1.96, -4.852], [0.0, 5.881, -4.852], [0.0, 1.96, -4.852], [5.881, 1.96, -3.465], [5.881, 5.881, -3.465], [1.96, 1.96, -3.465], [1.96, 5.881, -3.465], [5.881, 3.921, -2.079], [5.881, 0.0, -2.079], [1.96, 3.921, -2.079], [1.96, 0.0, -2.079], [0.0, 0.0, -0.693], [0.0, 3.921, -0.693], [3.921, 0.0, -0.693], [3.921, 3.921, -0.693], [0.0, 1.96, 0.693], [0.0, 5.881, 0.693], [3.921, 1.96, 0.693], [3.921, 5.881, 0.693], [1.96, 5.881, 2.079], [1.96, 1.96, 2.079], [5.881, 5.881, 2.079], [5.881, 1.96, 2.079], [1.96, 0.0, 3.465], [1.96, 3.921, 3.465], [5.881, 0.0, 3.465], [5.881, 3.921, 3.465], [3.921, 3.921, 4.852], [3.921, 0.0, 4.852], [7.841, 3.921, 4.852], [7.841, 0.0, 4.852], [3.92, 5.867, 6.275], [3.863, 1.968, 6.224], [7.868, 5.873, 6.274], [7.862, 1.966, 6.218], [5.862, 2.042, 7.537], [5.895, 5.725, 7.665], [1.936, 1.886, 7.657], [1.978, 5.9, 7.716], [5.972, 0.034, 8.721], [1.947, 3.847, 8.978], [2.073, 7.85, 9.183], [5.9, 3.523, 9.407], [5.936, 5.937, 10.378], [7.84, -0.016, 10.441], [3.775, 3.766, 10.527], [4.262, 0.245, 10.745], [0.384, 4.125, 10.905], [6.867, 2.094, 11.247], [3.151, 5.956, 11.336], [0.723, 6.102, 12.643], [4.558, 2.066, 12.659], [6.561, 0.085, 12.788], [1.733, 1.102, 12.826], [2.588, 3.972, 12.876], [5.632, 4.939, 12.904], [7.586, 3.005, 13.76], [3.633, 6.97, 13.805], [5.532, 1.175, 15.271], [1.582, 5.107, 15.286], [0.62, 0.172, 15.302], [6.539, 6.101, 15.309], [4.501, 4.092, 15.323], [2.626, 2.157, 15.334], [7.525, 3.079, 16.496], [3.608, 7.006, 16.498], [1.639, 1.131, 17.858], [5.57, 5.055, 17.851], [0.642, 6.057, 17.844], [4.565, 2.135, 17.842], [6.552, 0.142, 17.822], [2.637, 4.062, 17.827], [7.52, 3.094, 19.122], [3.602, 7.013, 19.131], [2.636, 2.128, 20.421], [6.554, 6.049, 20.419], [5.562, 1.136, 20.391], [1.64, 5.056, 20.392], [0.642, 0.136, 20.402], [4.563, 4.057, 20.399], [7.532, 3.105, 21.747], [3.612, 7.026, 21.748]]}, "structure_relaxed_in_r2scan": {"lattice_angstrom": [[7.841, 0.0, 0.0], [0.0, 7.841, 0.0], [-0.032, 0.416, 38.103]], "species": ["Nb", "Nb", "Nb", "Nb", "Sb", "Sb", "Nb", "Nb", "Nb", "Nb", "Sb", "Sb", "Nb", "Nb", "Si", "Si", "Ge", "Ge", "Ge", "Ge", "Si", "Si", "Si", "Si", "Ge", "Ge", "Ge", "Ge", "Si", "Si", "Si", "Si", "Ge", "Ge", "Ge", "Ge", "Si", "Si", "Si", "Si", "Ge", "Ge", "Ge", "Ge", "Si", "Si", "Si", "Si", "Ge", "Ge", "Ge", "Ge", "Si", "Si", "Si", "Si", "Ge", "Ge", "Ge", "Ge", "Si", "Si", "Si", "Si", "Ge", "Ge", "Ge", "Ge", "Si", "Si", "Si", "Si", "Ge", "Ge", "Ge", "Ge", "Nb", "Si", "Si", "Ge", "Ge", "Si", "Si", "Nb", "Nb", "Nb", "Sb", "Nb", "Sb", "Nb", "Nb", "Sb", "Sb", "Nb", "Nb", "Nb", "Nb", "Nb", "Nb", "Sb", "Sb", "Nb", "Nb", "Nb", "Nb", "Nb", "Nb", "Nb", "Nb", "Sb", "Sb", "Nb", "Nb", "Nb", "Nb"], "cartesian_positions_angstrom": [[2.692, 3.622, -15.223], [6.612, 7.545, -15.222], [4.591, 1.71, -15.201], [0.671, 5.63, -15.2], [5.606, 4.602, -15.173], [1.686, 0.68, -15.171], [3.706, 6.642, -13.605], [7.626, 2.724, -13.611], [2.672, 1.864, -12.74], [6.596, 5.783, -12.741], [1.735, 4.674, -12.762], [5.656, 0.756, -12.763], [4.599, 3.722, -12.536], [0.678, 7.641, -12.535], [2.946, 7.651, -11.24], [6.864, 3.728, -11.241], [0.166, 1.669, -10.58], [4.088, 5.591, -10.582], [3.896, 2.046, -10.346], [7.817, 5.967, -10.345], [5.952, 1.864, -9.124], [2.032, 5.787, -9.125], [5.863, 5.946, -8.965], [1.942, 2.026, -8.964], [1.978, 7.802, -7.706], [5.899, 3.881, -7.707], [5.87, 0.024, -7.572], [1.95, 3.945, -7.572], [3.951, 3.908, -6.255], [3.893, 0.004, -6.236], [-0.027, 3.924, -6.236], [0.03, -0.013, -6.254], [3.921, 5.881, -4.852], [3.921, 1.96, -4.852], [0.0, 5.881, -4.852], [0.0, 1.96, -4.852], [5.881, 1.96, -3.465], [5.881, 5.881, -3.465], [1.96, 1.96, -3.465], [1.96, 5.881, -3.465], [5.881, 3.921, -2.079], [5.881, 0.0, -2.079], [1.96, 3.921, -2.079], [1.96, 0.0, -2.079], [0.0, 0.0, -0.693], [0.0, 3.921, -0.693], [3.921, 0.0, -0.693], [3.921, 3.921, -0.693], [0.0, 1.96, 0.693], [0.0, 5.881, 0.693], [3.921, 1.96, 0.693], [3.921, 5.881, 0.693], [1.96, 5.881, 2.079], [1.96, 1.96, 2.079], [5.881, 5.881, 2.079], [5.881, 1.96, 2.079], [1.96, 0.0, 3.465], [1.96, 3.921, 3.465], [5.881, 0.0, 3.465], [5.881, 3.921, 3.465], [3.921, 3.921, 4.852], [3.921, 0.0, 4.852], [7.841, 3.921, 4.852], [7.841, 0.0, 4.852], [3.882, 5.874, 6.271], [3.863, 1.972, 6.228], [7.864, 5.877, 6.28], [7.855, 1.964, 6.218], [5.86, 2.021, 7.56], [5.865, 5.782, 7.617], [1.926, 1.918, 7.642], [1.958, 5.894, 7.747], [5.939, 0.028, 8.78], [1.984, 3.841, 9.027], [2.008, 7.892, 9.17], [5.958, 3.72, 9.245], [5.829, 5.975, 10.478], [7.798, -0.011, 10.46], [3.879, 3.74, 10.529], [4.113, 0.262, 10.743], [0.305, 4.08, 10.854], [6.812, 2.066, 11.254], [3.103, 5.88, 11.308], [0.707, 6.04, 12.581], [4.581, 2.045, 12.633], [6.58, 0.007, 12.808], [1.737, 1.059, 12.846], [2.592, 3.864, 12.869], [5.696, 4.903, 12.959], [7.688, 3.002, 13.707], [3.73, 6.975, 13.663], [5.597, 1.175, 15.269], [1.658, 5.101, 15.265], [0.67, 0.143, 15.304], [6.625, 6.089, 15.308], [4.529, 4.056, 15.325], [2.668, 2.136, 15.316], [7.578, 3.071, 16.479], [3.653, 6.999, 16.455], [1.694, 1.128, 17.854], [5.614, 5.055, 17.839], [0.686, 6.06, 17.815], [4.604, 2.139, 17.818], [6.608, 0.137, 17.804], [2.688, 4.057, 17.804], [7.559, 3.088, 19.097], [3.642, 7.003, 19.092], [2.686, 2.133, 20.398], [6.609, 6.05, 20.394], [5.594, 1.131, 20.355], [1.676, 5.054, 20.354], [0.67, 0.13, 20.381], [4.594, 4.051, 20.38], [7.553, 3.104, 21.729], [3.634, 7.021, 21.73]]}}, {"contact_face": "(210)", "contact_strains_percent": [5.0, -6.1], "area_angstrom2": 61.5, "formula": "Ge32Nb39Sb11Si35", "electron_barrier_eV": 0.45, "hole_barrier_eV": 0.58, "interface_energy_J_per_m2": 0.89, "depth_of_the_deepest_atom_whose_bonding_differs_from_the_bulks_angstrom": 4.4, "k_mesh": [6, 2, 1], "largest_force_eV_per_angstrom": 0.219, "relaxation_settled": true, "thickest_mixed_layer_angstrom": 2.1, "contact_atoms": 50, "contact_atoms_over_3.6_angstrom_from_the_semiconductors": 30, "structure_from_the_learned_potential": {"lattice_angstrom": [[3.921, 3.921, 0.0], [-7.841, 7.841, 0.0], [4.894, -2.671, 37.121]], "species": ["Nb", "Nb", "Nb", "Sb", "Nb", "Nb", "Sb", "Nb", "Sb", "Nb", "Nb", "Nb", "Nb", "Si", "Nb", "Ge", "Ge", "Si", "Si", "Nb", "Ge", "Nb", "Ge", "Si", "Si", "Si", "Si", "Ge", "Ge", "Ge", "Ge", "Si", "Si", "Si", "Si", "Ge", "Ge", "Ge", "Ge", "Si", "Si", "Si", "Si", "Ge", "Ge", "Ge", "Ge", "Si", "Si", "Si", "Si", "Ge", "Ge", "Ge", "Ge", "Si", "Si", "Si", "Si", "Ge", "Ge", "Ge", "Ge", "Si", "Si", "Si", "Si", "Ge", "Ge", "Ge", "Ge", "Si", "Si", "Si", "Si", "Ge", "Ge", "Nb", "Ge", "Si", "Ge", "Si", "Si", "Si", "Nb", "Nb", "Nb", "Nb", "Nb", "Sb", "Nb", "Sb", "Nb", "Nb", "Nb", "Sb", "Nb", "Nb", "Nb", "Sb", "Nb", "Nb", "Nb", "Nb", "Sb", "Nb", "Nb", "Sb", "Nb", "Nb", "Nb", "Nb", "Sb", "Nb", "Nb", "Sb", "Nb"], "cartesian_positions_angstrom": [[-4.807, 10.457, -15.616], [2.06, 5.576, -15.556], [-6.787, 8.504, -15.59], [0.128, 7.58, -15.59], [-1.935, 9.548, -15.537], [-1.07, 4.83, -15.032], [-4.249, 7.906, -14.422], [0.551, 3.195, -13.87], [3.21, 4.326, -13.327], [-1.684, 7.362, -13.376], [-3.638, 5.375, -13.132], [-2.684, 10.17, -13.016], [1.229, 6.457, -12.964], [-1.07, 4.858, -12.487], [-5.751, 9.384, -12.534], [-0.215, 2.404, -11.326], [-4.943, 7.23, -11.101], [-2.665, 6.532, -11.03], [-0.89, 8.239, -11.011], [2.109, 4.011, -10.683], [-3.991, 9.886, -10.549], [-2.288, 3.897, -10.413], [0.108, 5.578, -10.277], [-2.018, 9.688, -9.238], [1.412, 2.027, -8.976], [-1.003, 1.918, -8.908], [-1.83, 5.919, -8.866], [-5.899, 7.795, -7.762], [2.007, 3.936, -7.62], [-1.97, 3.836, -7.598], [-1.971, 7.914, -7.567], [3.967, 3.893, -6.259], [0.019, 3.957, -6.262], [-3.923, 3.91, -6.219], [-3.98, 7.847, -6.274], [0.0, 1.96, -4.852], [0.0, 5.881, -4.852], [-3.921, 5.881, -4.852], [-3.921, 9.802, -4.852], [-1.96, 9.802, -3.465], [1.96, 1.96, -3.465], [-1.96, 1.96, -3.465], [-1.96, 5.881, -3.465], [-5.881, 7.841, -2.079], [1.96, 3.921, -2.079], [-1.96, 3.921, -2.079], [-1.96, 7.841, -2.079], [-3.921, 3.921, -0.693], [-3.921, 7.841, -0.693], [3.921, 3.921, -0.693], [0.0, 3.921, -0.693], [-3.921, 5.881, 0.693], [-3.921, 9.802, 0.693], [0.0, 1.96, 0.693], [0.0, 5.881, 0.693], [-1.96, 1.96, 2.079], [-1.96, 5.881, 2.079], [-5.881, 5.881, 2.079], [1.96, 1.96, 2.079], [-1.96, 3.921, 3.465], [-1.96, 7.841, 3.465], [-5.881, 7.841, 3.465], [1.96, 3.921, 3.465], [3.921, 3.921, 4.852], [0.0, 3.921, 4.852], [0.0, 7.841, 4.852], [-3.921, 7.841, 4.852], [0.03, 1.964, 6.329], [0.071, 5.861, 6.245], [-3.884, 5.876, 6.191], [-4.085, 9.819, 6.202], [-2.058, 9.77, 7.421], [-1.922, 5.703, 7.591], [-1.951, 1.985, 7.75], [1.951, 2.093, 7.933], [-2.076, 7.743, 8.7], [-1.831, 3.921, 9.179], [-4.178, 6.005, 9.225], [2.131, 4.102, 9.395], [-4.63, 8.563, 9.511], [-2.976, 10.557, 9.58], [0.666, 1.185, 9.893], [-0.165, 7.422, 10.245], [0.461, 5.239, 11.167], [-2.514, 8.505, 11.25], [-5.628, 7.65, 11.71], [-1.708, 3.599, 11.832], [1.128, 2.765, 11.929], [3.043, 4.768, 11.976], [-3.582, 5.798, 12.049], [-0.943, 6.947, 12.685], [-4.099, 10.039, 13.057], [0.625, 5.3, 13.79], [-6.392, 8.406, 14.243], [-5.442, 5.546, 14.3], [-0.553, 2.563, 14.347], [-3.513, 7.516, 14.344], [-2.534, 4.54, 14.343], [2.192, 3.727, 14.941], [-0.959, 6.894, 15.582], [-4.051, 9.988, 16.077], [-3.258, 5.273, 16.723], [-0.353, 4.304, 16.737], [-2.294, 2.363, 16.729], [-5.25, 7.259, 16.729], [0.612, 1.398, 16.704], [-2.525, 8.46, 17.364], [2.218, 3.717, 17.91], [-0.91, 6.833, 18.513], [-0.105, 2.114, 19.126], [-5.042, 9.006, 19.124], [-6.985, 7.066, 19.131], [-2.097, 4.1, 19.123], [-4.091, 6.097, 19.157], [0.638, 5.287, 19.74], [-2.473, 8.401, 20.312], [2.243, 3.711, 20.874]]}, "structure_relaxed_in_r2scan": {"lattice_angstrom": [[3.921, 3.921, 0.0], [-7.841, 7.841, 0.0], [4.921, -2.71, 37.094]], "species": ["Nb", "Nb", "Nb", "Sb", "Nb", "Nb", "Sb", "Nb", "Sb", "Nb", "Nb", "Nb", "Nb", "Si", "Nb", "Ge", "Ge", "Si", "Si", "Nb", "Ge", "Nb", "Ge", "Si", "Si", "Si", "Si", "Ge", "Ge", "Ge", "Ge", "Si", "Si", "Si", "Si", "Ge", "Ge", "Ge", "Ge", "Si", "Si", "Si", "Si", "Ge", "Ge", "Ge", "Ge", "Si", "Si", "Si", "Si", "Ge", "Ge", "Ge", "Ge", "Si", "Si", "Si", "Si", "Ge", "Ge", "Ge", "Ge", "Si", "Si", "Si", "Si", "Ge", "Ge", "Ge", "Ge", "Si", "Si", "Si", "Si", "Ge", "Ge", "Nb", "Ge", "Si", "Ge", "Si", "Si", "Si", "Nb", "Nb", "Nb", "Nb", "Nb", "Sb", "Nb", "Sb", "Nb", "Nb", "Nb", "Sb", "Nb", "Nb", "Nb", "Sb", "Nb", "Nb", "Nb", "Nb", "Sb", "Nb", "Nb", "Sb", "Nb", "Nb", "Nb", "Nb", "Sb", "Nb", "Nb", "Sb", "Nb"], "cartesian_positions_angstrom": [[-4.823, 10.474, -15.588], [2.02, 5.567, -15.517], [-6.803, 8.508, -15.572], [0.114, 7.573, -15.58], [-1.906, 9.556, -15.525], [-1.081, 4.839, -14.987], [-4.231, 7.936, -14.432], [0.555, 3.194, -13.825], [3.232, 4.347, -13.311], [-1.667, 7.383, -13.319], [-3.633, 5.406, -13.14], [-2.695, 10.144, -12.984], [1.234, 6.452, -12.91], [-1.047, 4.863, -12.424], [-5.68, 9.4, -12.508], [-0.219, 2.435, -11.27], [-4.945, 7.242, -11.085], [-2.661, 6.551, -10.977], [-0.852, 8.254, -10.953], [2.04, 3.944, -10.702], [-3.95, 9.986, -10.497], [-2.271, 3.922, -10.37], [0.128, 5.613, -10.243], [-1.979, 9.691, -9.209], [1.326, 2.002, -8.949], [-1.06, 1.924, -8.872], [-1.799, 5.953, -8.83], [-5.894, 7.8, -7.752], [1.994, 3.919, -7.638], [-1.982, 3.866, -7.569], [-1.964, 7.93, -7.541], [3.964, 3.89, -6.255], [0.012, 3.951, -6.253], [-3.936, 3.914, -6.194], [-3.973, 7.846, -6.261], [0.0, 1.96, -4.852], [0.0, 5.881, -4.852], [-3.921, 5.881, -4.852], [-3.921, 9.802, -4.852], [-1.96, 9.802, -3.465], [1.96, 1.96, -3.465], [-1.96, 1.96, -3.465], [-1.96, 5.881, -3.465], [-5.881, 7.841, -2.079], [1.96, 3.921, -2.079], [-1.96, 3.921, -2.079], [-1.96, 7.841, -2.079], [-3.921, 3.921, -0.693], [-3.921, 7.841, -0.693], [3.921, 3.921, -0.693], [0.0, 3.921, -0.693], [-3.921, 5.881, 0.693], [-3.921, 9.802, 0.693], [0.0, 1.96, 0.693], [0.0, 5.881, 0.693], [-1.96, 1.96, 2.079], [-1.96, 5.881, 2.079], [-5.881, 5.881, 2.079], [1.96, 1.96, 2.079], [-1.96, 3.921, 3.465], [-1.96, 7.841, 3.465], [-5.881, 7.841, 3.465], [1.96, 3.921, 3.465], [3.921, 3.921, 4.852], [0.0, 3.921, 4.852], [0.0, 7.841, 4.852], [-3.921, 7.841, 4.852], [0.017, 1.969, 6.31], [0.08, 5.867, 6.231], [-3.879, 5.875, 6.208], [-4.1, 9.822, 6.202], [-2.048, 9.698, 7.389], [-1.893, 5.668, 7.569], [-1.949, 1.964, 7.741], [1.912, 2.06, 7.93], [-2.087, 7.717, 8.702], [-1.868, 3.914, 9.151], [-4.122, 5.977, 9.241], [2.101, 4.085, 9.401], [-4.586, 8.577, 9.467], [-2.873, 10.534, 9.546], [0.634, 1.13, 9.861], [-0.194, 7.367, 10.231], [0.385, 5.171, 11.074], [-2.522, 8.507, 11.242], [-5.582, 7.663, 11.658], [-1.754, 3.566, 11.785], [1.088, 2.725, 11.94], [3.039, 4.764, 11.973], [-3.6, 5.77, 12.054], [-0.933, 6.933, 12.674], [-4.108, 10.025, 13.071], [0.622, 5.23, 13.723], [-6.417, 8.418, 14.265], [-5.454, 5.518, 14.296], [-0.584, 2.534, 14.36], [-3.493, 7.484, 14.334], [-2.522, 4.522, 14.333], [2.172, 3.705, 14.947], [-0.943, 6.858, 15.575], [-4.052, 9.968, 16.067], [-3.268, 5.252, 16.734], [-0.352, 4.275, 16.729], [-2.297, 2.328, 16.726], [-5.241, 7.247, 16.714], [0.622, 1.359, 16.698], [-2.5, 8.435, 17.352], [2.222, 3.683, 17.914], [-0.912, 6.8, 18.514], [-0.104, 2.092, 19.146], [-5.029, 8.97, 19.121], [-6.972, 7.033, 19.127], [-2.082, 4.065, 19.113], [-4.054, 6.075, 19.138], [0.661, 5.256, 19.732], [-2.463, 8.375, 20.303], [2.258, 3.666, 20.887]]}}], "notes_on_the_results": {"notes": ["at hole barriers under 0.13 eV the Fermi level is inside r²SCAN's own valence band, whose holes may hold the barrier up", "in 1 of its 2 cells the two crystals have mixed, so the interface isn't abrupt: the barrier there is that of the mixed layer found, and not of the contact's own crystal and face, and the interface energy includes the heat of that reaction, as far as this thin cell and short search let it go", "the search could add or remove atoms at the chemical potentials given, as if from a reservoir, and the interface energy includes what that gained; had the two crystals been their only source, with pure elements left over, the same cells would give 0.97 J/m², or less if those elements reacted in turn"]}, "run_times": ["structure search with the learned potential PET-MAD, 2 runs (115 to 117 atoms): 540 to 575 s each on 16 vCPUs (AMD EPYC).", "r²SCAN relaxation in our DFT code, 2 runs (115 to 117 atoms): 144 to 216 s each on 16 vCPUs (Intel Xeon).", "r²SCAN single point in our DFT code (115 atoms): 292 s on 16 vCPUs (AMD EPYC).", "r²SCAN single point in our DFT code (117 atoms): 85 s on 16 vCPUs (AMD EPYC)."]}